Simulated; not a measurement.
{"series": "Loss of py from M(NMe2)4(py) as a neutral molecule, in the gas", "what_changes": "the central atom, M", "about": "These values are gathered from the members' own records, and the series may have further members that aren't given here. A pair of members is compared in the methods that have both. The methods disagree on it if two put it in opposite orders, each by more than any stated margin, and it's otherwise too close to tell if one is within that margin. Signs are counted likewise. A percentage is null where the mean size is within the margin. Agreement between methods doesn't show that they're right.", "quantities": [{"quantity": "the reaction's enthalpy at 298 K, in kJ/mol", "methods_and_checks": ["Single points, in Gaussian bases, on PBE0-D3(BJ) structures, with shared vibrational and spin–orbit terms. CCSD(T) is in a triple-zeta basis, with MP2's correction to quadruple zeta. A member may never have been made. The check that follows covers only the members that are marked as within it. On 25 measured binding enthalpies of neutral ligands (mostly CO on transition metals, and amines and ethers on group 13), ωB97M-V is off by a mean of 13 kJ/mol (12%), and misses the marks that were set beforehand."], "members": [{"member": "Ti(NMe2)4(py)", "ωB97M-V": 28.7, "PBE0-D3(BJ)": 26.4, "r²SCAN-D4": 28.8, "ωB97M(2)": 32.8}, {"member": "Zr(NMe2)4(py)", "ωB97M-V": 60.5, "PBE0-D3(BJ)": 56.2, "r²SCAN-D4": 55.2, "ωB97M(2)": 60.5}, {"member": "Hf(NMe2)4(py)", "ωB97M-V": 60.7, "PBE0-D3(BJ)": 55.9, "r²SCAN-D4": 57.8, "ωB97M(2)": 62.2}], "agreement": {"margin": 4.0, "all methods": {"on_each_member's_sign": {"agree": 3, "disagree": 0}, "on_each_pair's_order": {"agree": 2, "disagree": 0, "too_close_to_tell": 1}}, "PBE0-D3(BJ) against ωB97M-V": {"on_each_member's_sign": {"agree": 3, "disagree": 0}, "on_each_pair's_order": {"agree": 2, "disagree": 0, "too_close_to_tell": 1}, "mean_difference": -3.8, "mean_absolute_difference_as_percent_of_the_mean_size": 7.6, "mean_absolute_difference_in_changes_between_members_as_percent_of_their_mean_size": 7.8}, "r²SCAN-D4 against ωB97M-V": {"on_each_member's_sign": {"agree": 3, "disagree": 0}, "on_each_pair's_order": {"agree": 2, "disagree": 0, "too_close_to_tell": 1}, "mean_difference": -2.7, "mean_absolute_difference_as_percent_of_the_mean_size": 5.5, "mean_absolute_difference_in_changes_between_members_as_percent_of_their_mean_size": 16.9}, "ωB97M(2) against ωB97M-V": {"on_each_member's_sign": {"agree": 3, "disagree": 0}, "on_each_pair's_order": {"agree": 2, "disagree": 0, "too_close_to_tell": 1}, "mean_difference": 1.87, "mean_absolute_difference_as_percent_of_the_mean_size": 3.7, "mean_absolute_difference_in_changes_between_members_as_percent_of_their_mean_size": 12.8}}}, {"quantity": "the length of the bond that breaks, in Å", "methods_and_checks": ["Relaxed in PBE0-D3(BJ), in the DFT code. On 33 measured gas-phase bond lengths, PBE0-D3(BJ) is off by a mean of 0.009 Å (0.5%), and passes the marks that were set beforehand."], "members": [{"member": "Ti(NMe2)4(py)", "PBE0-D3(BJ)": 2.449}, {"member": "Zr(NMe2)4(py)", "PBE0-D3(BJ)": 2.539}, {"member": "Hf(NMe2)4(py)", "PBE0-D3(BJ)": 2.507}]}]}